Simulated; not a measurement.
{"formula": "Ga2GeO4", "space_group": "Ama2", "property": "Seebeck coefficient against doping and temperature", "of": {"carriers": "electrons"}, "method": {"name": "Boltzmann equation at a constant relaxation time, on r²SCAN's bands with spin–orbit coupling", "program": "The DFT code and BoltzTraP2 26.3.1", "known_error": "In our only tests with gaps over 1 eV in r²SCAN, on three oxides and TiCoSb, whose gaps reach 2.2 eV, it fell short of all 14 measured coefficients, typically by a third. Our checks add no k-points between the lines that a note describes, so a value can occasionally be off by several times what they show, above all where many bands cross near an edge, as in a supercell."}, "notes": ["Each mass is that of one parabolic band with as many electrons and the same conductivity or Seebeck coefficient.", "The values without an axis are for grains of all orientations side by side.", "While one sign of carrier conducts, the coefficient depends on how the relaxation time changes with energy, and not on its length. The second set of values has scattering in proportion to the density of states, which in doped crystals missed measurements by more, nearly always falling short, and sometimes had the wrong sign.", "Doping only moves the Fermi level in the static crystal's bands, which is crude at 10²¹ per cm³. Phonon drag and polarons are left out, and whether the crystal can be so doped or so heated isn't calculated.", "The remaining notes are on the crystal's structure and ground state.", "The gap in r²SCAN is typically 20 to 30% too narrow, by our tests."], "caution": "Some of these results are doubtful; see the notes after them.", "values": {"net_doping_per_cm3": [1e+18, 1e+19, 1e+20, 1e+21], "seebeck_coefficient_microvolt_per_K": {"300 K": [-608, -413, -236, -115], "600 K": [-752, -554, -360, -184], "900 K": [-806, -608, -410, -219]}, "seebeck_coefficient_with_scattering_by_density_of_states_microvolt_per_K": {"300 K": [-488, -292, -117, -22], "600 K": [-640, -442, -252, -120], "900 K": [-742, -544, -350, -192]}, "seebeck_coefficient_by_axis_microvolt_per_K": {"a": {"300 K": [-608, -412, -238, -124], "600 K": [-754, -556, -361, -183], "900 K": [-802, -603, -406, -212]}, "b": {"300 K": [-607, -412, -233, -110], "600 K": [-760, -562, -368, -197], "900 K": [-821, -623, -426, -236]}, "c": {"300 K": [-610, -415, -237, -106], "600 K": [-743, -545, -350, -172], "900 K": [-797, -599, -401, -211]}}, "conductivity_over_relaxation_time_1e18_per_ohm_m_s": {"300 K": [0.021, 0.21, 1.9, 14], "600 K": [0.014, 0.14, 1.4, 12], "900 K": [0.012, 0.12, 1.2, 11]}, "conductivity_over_relaxation_time_by_axis_1e18_per_ohm_m_s": {"a": {"300 K": [0.027, 0.27, 2.5, 18], "600 K": [0.018, 0.18, 1.8, 16], "900 K": [0.015, 0.15, 1.5, 14]}, "b": {"300 K": [0.017, 0.17, 1.6, 11], "600 K": [0.012, 0.12, 1.1, 10], "900 K": [0.01, 0.1, 1.0, 9.9]}, "c": {"300 K": [0.018, 0.18, 1.7, 13], "600 K": [0.012, 0.12, 1.2, 10], "900 K": [0.0097, 0.097, 0.96, 8.8]}}, "fermi_level_above_the_conduction_band_bottom_eV": {"300 K": [-0.1, -0.04, 0.02, 0.11], "600 K": [-0.3, -0.18, -0.06, 0.08], "900 K": [-0.52, -0.34, -0.16, 0.03]}, "conductivity_mass_in_electron_masses": {"300 K": [1.4, 1.4, 1.5, 2.0], "600 K": [2.0, 2.0, 2.1, 2.4], "900 K": [2.4, 2.4, 2.4, 2.6]}, "seebeck_mass_in_electron_masses": {"300 K": [2.4, 2.5, 2.8, 4.3], "600 K": [3.7, 3.7, 3.8, 4.2], "900 K": [3.8, 3.8, 3.8, 3.8]}, "highest_power_factor_over_relaxation_time_1e10_W_per_m_K2_s": {"300 K": 18, "600 K": 40, "900 K": 53}, "doping_at_that_power_factor_per_cm3": {"300 K": 1e+21, "600 K": 1e+21, "900 K": 1e+21}, "seebeck_coefficient_at_that_power_factor_microvolt_per_K": {"300 K": -115, "600 K": -184, "900 K": -219}, "gap_of_these_bands_eV": 3.85}, "structure": {"cell": {"a": 8.284, "b": 9.78, "c": 5.077}, "sites": [["Ga", "8c", 0.0505, 0.1667, 0], ["Ge", "4b", 0.25, 0.0807, 0.4879], ["O", "4a", 0, 0, 0.1148], ["O", "4b", 0.25, 0.1902, 0.1768], ["O", "8c", 0.0786, 0.1971, 0.6438]], "relaxed_in": "r²SCAN", "starting_structure": "a guess, made by putting other elements into another crystal's structure, and relaxing or resizing it with learned potentials"}, "ground_state": {"method": "r²SCAN", "program": "dft", "energy_above_hull_meV_per_atom": 124, "magnetic_order": "none"}, "notes_on_the_results": {"notes": ["The bands have a gap of 3.85 eV, against a gap of 3.86 eV without spin–orbit coupling.", "Within 0.3 eV of their bottom, the conduction bands have minima at a point near k = (0, 0.57, 0) (2 valleys, in one spin–orbit branch), at a point near k = (0, 0.6, 0) (2 valleys, in one spin–orbit branch, 0.02 eV higher), at Γ (one valley, 0.07 eV higher), at the zone-boundary point k = (0, 0.5, 0.5) (2 valleys, 0.10 eV higher) and further off at other points. Here k is in the reciprocal axes of the conventional cell. Valleys with a barrier of under 15 meV between them count as one. Where the coupling parts the spins, a valley that is named for a point may lie beside it. Where two bands cross, the interpolation can make the crossing look like a valley.", "The sums count the calculated bands' states within 1.2 eV of the band edges, with BoltzTraP2's limit on the Fermi function's argument (fd._FD_XMAX) set to 60. For the second set, our script finds the mean squared velocity at each energy in bins of 0.005 meV, on up to eight randomly shifted k-meshes.", "BoltzTraP2 interpolated the bands from 621 k-points that symmetry leaves distinct, and misses further points near the edges by about 1 meV. The crystal's lattice planes lie up to 8.3 Å apart, so each k-point near a band edge was put on a line of 16 across the zone, at right angles to those planes. As a check, the sums were repeated with lines of half as many, and with a Fourier series that is smoother from one line to the next, each time with other random shifts. That changes the given tables of Seebeck coefficients and conductivities by 1% or less, with a coefficient's size taken as at least 86 μV/K and at most 500.", "The highest power factor is sought among the dopings of 10¹⁷ to 10²¹ per cm³ that give the coefficient the carriers' own sign, and leave the Fermi level within 0.5 eV of the gap. At 300, 600 and 900 K it is still rising at one of those limits."]}, "run_times": {"this_property": ["r²SCAN+SOC single point with band energies, 3 runs (14 atoms, 48 k-points): from 16 s (bands at 21 k-points) to 68 s (bands at 188 k-points) on 16 vCPUs (AMD EPYC), summing to 1.8 min.", "r²SCAN+SOC single point with band energies, 2 runs (14 atoms, 48 k-points): 1.9 min (bands at 202 k-points) and 2.2 min (bands at 203 k-points) on 16 vCPUs (Intel Xeon).", "BoltzTraP2, band interpolation and Boltzmann transport, 3 runs (14 atoms, 14 bands): from 24 s (621 irreducible k-points) to 30 s (385 irreducible k-points) on 4 vCPUs (AMD EPYC), summing to 84 s.", "BoltzTraP2, band interpolation and search for valleys (14 atoms, 14 bands, 222 irreducible k-points): 3 s on 4 vCPUs (AMD EPYC).", "Together these used 1.7 vCPU-hours."]}}